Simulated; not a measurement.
{"formula": "RbLaSe4", "space_group": "P4/nbm", "property": "refractive index and optical absorption", "method": {"name": "r²SCAN+rVV10 by independent particles, moved to HSE06's gap, without excitons, local fields, phonons or spin–orbit coupling", "program": "dft", "known_error": "In our tests on 54 crystals with direct gaps over 1.2 eV, it missed the refractive index measured below the gap by 3% on average, while Abbe numbers were about a quarter too high, and absorption near the edge was often only half the measured."}, "notes": ["Local fields, which are strong in a molecule or a molecular ion, would lower the index most along its bonds, and can halve the birefringence. r²SCAN+rVV10 misplaces the f levels of La, so the transitions from or to them are unreliable.", "The onsets share the error of HSE06's gap. In our tests on 150 semiconductors to which it gave 1 to 4 eV, HSE06 missed the measured gap by 0.3 eV on average, and was up to about 1 eV too narrow in ionic ones.", "Coordinates of k are in the reciprocal axes of the conventional cell.", "The remaining notes are on the crystal's structure and ground state.", "The gap in r²SCAN+rVV10 is typically 20 to 30% too narrow, by our tests."], "structure": {"origin_choice": 2, "cell": {"a": 6.439, "c": 8.632}, "sites": [["Rb", "2a", 0.25, 0.25, 0], ["La", "2b", 0.25, 0.25, 0.5], ["Se", "8m", 0.1185, 0.8815, 0.2887]], "relaxed_in": "r²SCAN+rVV10", "starting_structure": "a calculated one from the Open Quantum Materials Database"}, "values": {"refractive_index_at_long_wavelengths": 2.49, "electronic_permittivity": 6.2, "refractive_index_at_589_nm": 2.73, "refractive_index_at_589_nm_by_polarisation": {"across c": 2.93, "along c": 2.31}, "birefringence_at_long_wavelengths": 0.456, "birefringence_at_589_nm": 0.618, "abbe_number": null, "onset_of_direct_absorption_at_1_per_μm_eV": 2.39, "onset_above_band_gap_eV": 0.79, "onset_of_direct_absorption_at_10_per_μm_eV": 2.83, "direct_absorption_at_589_nm_per_μm": 0, "efficiency_of_an_ideal_solar_cell_0.5_μm_thick_by_direct_absorption_percent": 9.1}, "ground_state": {"method": "r²SCAN+rVV10", "program": "dft", "energy_above_hull_meV_per_atom": 7, "magnetic_order": "none"}, "notes_on_the_results": {"notes": ["Every transition is moved up by 0.59 eV, which makes the least direct gap 2.25 eV, as in HSE06. The band gap in HSE06 is 1.59 eV, and without phonons nothing is absorbed between the two.", "The transition across r²SCAN+rVV10's least direct gap, at a point near k = (0.27, 0.27, 0), is weak: its Kane energy 2|p|²/m is 0.08 eV, as a mean over polarisations (0.12 across c and 0.00 along c). The first transition at that point whose mean Kane energy is 1 eV or more lies 1.56 eV higher.", "Some polarisation reaches 1 per μm at 2.34 eV, and at 2.61 eV all of them do, a spread of 0.26 eV. By axis, it is first reached at 2.34 eV across c and 2.61 eV along c.", "Up to 9 eV, the mean ε₂, smoothed by 0.1 eV, has peaks of 3.3 at 3.3 eV, 11 at 4.4 eV and 8.1 at 6.8 eV.", "The mean index rises by 0.2799 from 656 to 486 nm, for an Abbe number of 6.2, which doesn't count, since the crystal absorbs at or near those wavelengths.", "Sunlight (AM1.5G) offers 25.7 mA/cm² above the band gap of 1.59 eV, of which a film 500 nm thick on a mirror, with no reflection at its front, absorbs 7.8 by direct transitions. With only the radiative loss of a perfect absorber with that gap, a film's efficiency would be 9.1%. With so indirect a gap a real film also absorbs with a phonon's help, as silicon does, and could be far more efficient."]}, "run_times": {"this_property": ["HSE06 single point with band energies (12 atoms, 54 k-points, bands at 4 k-points): 32 s on 16 vCPUs (AMD EPYC).", "r²SCAN+rVV10 single point with independent-particle optics (12 atoms, 54 k-points, 171 bands, k·p interpolation between the k-points): 94 s on 4 vCPUs (Intel Xeon).", "r²SCAN+rVV10 single point with independent-particle optics (12 atoms, 54 k-points, 1 k-point for the optics, 47 empty bands): 29 s on 4 vCPUs (AMD EPYC).", "Together these used 17 vCPU-minutes."]}}